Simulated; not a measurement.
{"formula": "Cs3BiV2O8", "space_group": "P-3m1", "property": "effective masses", "method": {"name": "r²SCAN without spin–orbit coupling or phonons, as the bare bands' conductivity masses, averaged over each edge's carriers at 300 K", "program": "The DFT code and BoltzTraP2 26.3.1"}, "notes": ["A carrier's mass is the harmonic mean over directions.", "The distance to the next band is the least at one k-point, among the states within 0.1 eV of the edge.", "Spin–orbit coupling on its heavy atoms can change the masses markedly.", "Values are capped at 50 mₑ. A heavier mass is only rough, and the interpolation's noise can make it far too light.", "The remaining notes are on the crystal's structure and ground state.", "With spin–orbit coupling a gap in r²SCAN is usually too narrow, so it needn't be nearer the real one than the gap without."], "caution": "Some of these results are doubtful; see the notes after them.", "values": {"electron_mass_mₑ": 6.7, "electron_masses_by_direction_mₑ": {"in the ab plane": 4.8, "along c": 33}, "electron_density_of_states_mass_mₑ": 20, "effective_density_of_conduction_states_at_300_K_per_cm3": 2.3e+21, "conduction_bottom_at": "L", "distance_to_the_next_conduction_band_eV": 0.0, "hole_mass_mₑ": 6.9, "hole_masses_by_direction_mₑ": {"in the ab plane": 4.7, "along c": "over 50"}, "hole_density_of_states_mass_mₑ": 8.6, "effective_density_of_valence_states_at_300_K_per_cm3": 6.4e+20, "valence_top_at": "H", "distance_to_the_next_valence_band_eV": 0.07}, "structure": {"cell": {"a": 6.184, "c": 8.299}, "sites": [["Cs", "1a", 0, 0, 0], ["Cs", "2d", "1/3", "2/3", 0.2815], ["Bi", "1b", 0, 0, 0.5], ["V", "2d", "1/3", "2/3", 0.7301], ["O", "2d", "1/3", "2/3", 0.9293], ["O", "6i", 0.1794, 0.8206, 0.6634]], "relaxed_in": "r²SCAN", "starting_structure": "a calculated one from the Alexandria database"}, "ground_state": {"method": "r²SCAN", "program": "dft", "energy_above_hull_meV_per_atom": 0, "magnetic_order": "none"}, "notes_on_the_results": {"notes": ["The conduction band comes within 0.02 eV of its bottom at H too.", "Holes, whose edge lies at H: 4.72 mₑ in the ab plane and 73 along c, with a harmonic mean of 6.85. Their density-of-states mass, with all bands and valleys, is 8.63 mₑ. At the edge's own wavevector, the next band lies 0.36 eV lower. Among the states within 0.1 eV of the edge, that vertical distance falls to about 0.07 eV.", "HSE06 puts a band edge in another valley, so the masses may differ from these.", "The remaining notes are on the crystal's structure and ground state.", "Without spin–orbit coupling, a wide gap in r²SCAN of an oxide of Bi is typically within about 10% of the measured edge of absorption."], "on_the_method": {"known_error": "We have no test on bands as narrow as its electrons' and holes', whose masses depend strongly on the functional, and whose real carriers often hop as small polarons."}}, "run_times": {"this_property": ["r²SCAN single point with band energies (14 atoms, 36 k-points, bands at 31 k-points): 16 s on 4 vCPUs (Intel Xeon).", "r²SCAN single point with band energies, 3 runs (14 atoms, 36 k-points): from 9 s (bands at 180 k-points) to 37 s (bands at 320 k-points) on 16 vCPUs, summing to 72 s.", "BoltzTraP2, band interpolation and Boltzmann transport (14 atoms, 10 bands, 179 irreducible k-points): 6 s on 4 vCPUs (AMD EPYC).", "Together these used 21 vCPU-minutes."]}}